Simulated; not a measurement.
{"formula": "Pd3PtBi2", "space_group": "Immm", "property": "Bader charges", "method": {"name": "r²SCAN, with Bader's analysis of the density", "program": "our DFT code", "known_error": "In our tests on over 100 crystals, our DFT code's and VASP's mean charges of an element differed by 0.01 e in the median, and by about 0.3 e at most, in perchlorates, where our DFT code's match a calculation with all the electrons."}, "notes": ["Sites are numbered by element in the order of the structure's list, and are given only where an element's atoms differ by 0.05 e or more.", "A Bader charge is not an oxidation state: in a salt it's usually smaller, and in an alloy it also counts how the atoms share the space.", "Our own script averages the atoms' charges, and gives any maximum of the density on a bond between two like atoms of a non-metal or metalloid to those atoms.", "Electrons between the atoms, as in an electride, count as an atom's unless the density has a maximum there.", "The values leave out spin–orbit coupling."], "values": {"mean_charges_e": {"Pd": -0.24, "Pt": -0.48, "Bi": 0.6}, "charges_of_unlike_sites_e": {"Pd1": -0.1, "Pd2": -0.31}, "mean_basin_volumes_Å3": {"Pd": 17.4, "Pt": 18.7, "Bi": 22.2}}, "structure": {"cell": {"a": 4.057, "b": 4.123, "c": 13.796}, "sites": [["Pd", "2a", 0, 0, 0], ["Pd", "4j", 0.5, 0, 0.139], ["Pt", "2c", 0.5, 0.5, 0], ["Bi", "4j", 0.5, 0, 0.3443]], "relaxed_in": "r²SCAN", "starting_structure": "a calculated one from the Alexandria database"}, "ground_state": {"method": "r²SCAN", "program": "our DFT code", "energy_above_hull_meV_per_atom": 62, "magnetic_order": "none"}, "run_times": {"this_property": ["Our DFT code, r²SCAN single point with Bader charges (6 atoms, 768 k-points): 25 s on 4 vCPUs (AMD EPYC)."]}}